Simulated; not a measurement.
{"title": "The residual resistivity of W (bcc) with Ti on sites of W, 6.0 for each 100 of all its sites", "composition, at.%": {"W": 94.0, "Ti": 6.0}, "the perfect crystal": "W (bcc), Im-3m (229)", "series": ["The residual resistivity of W (bcc) with Ti on sites of W", "The residual resistivity of W (bcc) with defects, about 6 for each 100 of all the crystal's sites", "The residual resistivity of metals with Ti on sites of the host, about 6 for each 100 of all the crystal's sites"], "method": "The Kubo–Greenwood formula, summed by our own script on the levels and velocities of plane-wave PAW DFT in VASP 6.6.1, in r²SCAN, PBEsol and LDA, all on structures that PBEsol relaxed at 400 eV on 2×2×2 k-points. Each method has one self-consistent run on each cell, on 8 other inequivalent k-points, at 400 eV, with a Gaussian smearing of 0.1 eV and the PBE PAW datasets Ti_pv and W. The runs have no spin, and no moments were tried. A periodic cell conducts perfectly by itself, so each one's conductivity, as a mean over directions, was summed with an added scattering rate η of 0.1 to 0.5 eV (a Lorentzian's half width), and fitted to 1/(ρ + aη) + cη. The result is the cells' mean ρ, and the extrapolation is our own. The atoms are at rest, so it leaves out phonons, as well as grain boundaries, surfaces, spin–orbit coupling and localisation beyond the cell.", "structures found by": "Three supercells of different shapes each had 200 W sites. In each, 12 random W atoms were replaced by Ti. Each cell was shaken and relaxed on the learned potential PET-MAD, and PBEsol then relaxed its atoms and its cell. The disorder is frozen in, and wasn't annealed. We didn't calculate whether the crystal would hold so much, or would hold it in this form, so a real film may instead have other defects, clusters or a second phase.", "our tests": "We compared about 680 of our results with about 3 defects for each 100 sites, in PBEsol, with the dilute limit by another method and program, which they needn't match exactly. In hosts with ample carriers, about 530 defects with no spin gave a median of 0.99 times that limit, with four fifths between 0.78 and 1.22 times, and all between 0.3 and 2.5. Another 70 weak scatterers, whose limit is under 5 µΩ·cm, gave 0.8 to 2.3 times, and 34 that were run with spin 0.2 to 1.9. In semimetals and other hosts with few carriers, 46 gave 0.1 to 3.3 times. That leaves out the cases that we call unresolved and ten whose guests lay in another place, and no larger amount was compared. The functionals share these errors, so their spread is no bound on them.", "lab check": "This method narrowly passed its lab check on crystals. r²SCAN (or PBEsol, for three with moments) was off by a factor of 1.32 on average, where our limit for passing is 1.35, against the measured residual resistivities of 21 crystals with 2 to 26% of vacancies or solutes. It gave 0.6 to 1.3 times the measured value, but 3.5 times for one nitride whose perfect crystal is unstable. It put in the right order all ten pairs that differ only in amount, and whose measured values differ by over 20%. None had interstitials or exchanged atoms, and none was of NiAl, TiN, Ru, Mo, Rh or Ir.", "doubts": ["Spin–orbit coupling, which these values lack, raised the resistivity of a lone defect of their sort by 56% in our other runs.", "Some of these results are doubtful; see the notes after them."], "results": {"r²SCAN": {"the residual resistivity, in µΩ·cm": 7.2, "the same from each cell alone, µΩ·cm": [6.6, 7.5, 7.5], "the same from η of 0.2 to 0.6 eV, µΩ·cm": 9.1, "the same for the perfect crystal, which should give zero, µΩ·cm": 0.1, "states at the Fermi level, per eV and atom": 0.36, "the perfect crystal's states there": 0.4}, "PBEsol": {"the residual resistivity, in µΩ·cm": 6.3, "the same from each cell alone, µΩ·cm": [5.9, 6.0, 7.0], "the same from η of 0.2 to 0.6 eV, µΩ·cm": 8.0, "the same for the perfect crystal, which should give zero, µΩ·cm": 0.1, "states at the Fermi level, per eV and atom": 0.39, "the perfect crystal's states there": 0.44}, "LDA": {"the residual resistivity, in µΩ·cm": 6.0, "the same from each cell alone, µΩ·cm": [5.7, 6.3, 6.1], "the same from η of 0.2 to 0.6 eV, µΩ·cm": 7.6, "the same for the perfect crystal, which should give zero, µΩ·cm": 0.1, "states at the Fermi level, per eV and atom": 0.39, "the perfect crystal's states there": 0.45}}, "the methods' range, as % of their mean": 18, "the resistivity over the number of defects for each 100 of all the sites, µΩ·cm": {"r²SCAN": 1.2, "PBEsol": 1.1, "LDA": 1.0}, "each element's rough share of the states at the Fermi level within the atoms' spheres, in r²SCAN, %": {"W": 93, "Ti": 7}, "the relaxed cells, in PBEsol": {"density, g/cm³": 18.8, "the perfect crystal's density, g/cm³": 19.7, "swelling over the perfect crystal with as many sites, % by volume (unsure by 0.5 points or more)": -0.3, "the largest principal strain of any cell against the perfect crystal, at equal volumes, % (unsure by up to 2 points)": 0.1, "rms move of the atoms from their sites, Å": 0.01, "shortest and typical distance from an atom of the first element to the nearest of the second, Å": {"Ti–Ti": [2.73, 3.21], "Ti–W": [2.71, 2.72], "W–W": [2.69, 2.71]}}, "the first cell": {"vectors, Å": [[-3.137, -6.281, -12.569], [3.139, -12.56, 6.283], [-14.13, -1.569, 4.716]], "atoms, Å": [["Ti", -4.71, -17.27, -4.71], ["Ti", -7.85, -17.27, 1.57], ["Ti", -1.58, -14.14, -1.58], ["Ti", 0.0, -12.56, 0.0], ["Ti", -9.42, -9.41, 0.0], ["Ti", -9.42, -6.29, 0.0], ["Ti", -9.41, -12.56, 6.29], ["Ti", -1.57, -4.71, -1.57], ["Ti", 0.0, -9.42, 3.14], ["Ti", -4.71, -7.85, 4.71], ["Ti", -1.57, -4.71, 1.57], ["Ti", -10.99, -4.71, 4.72], ["W", -9.42, -18.84, -3.15], ["W", -7.84, -17.27, -4.71], ["W", -6.28, -15.7, -6.28], ["W", -6.28, -18.84, -3.14], ["W", -3.13, -15.7, -6.3], ["W", -1.57, -14.13, -7.86], ["W", -1.58, -17.27, -4.71], ["W", -14.13, -14.13, -4.71], ["W", -12.56, -12.57, -6.28], ["W", -14.13, -17.27, -1.57], ["W", -12.56, -15.7, -3.14], ["W", -10.99, -14.12, -4.71], ["W", -9.42, -12.56, -6.28], ["W", -7.85, -11.0, -7.85], ["W", -6.28, -9.42, -9.42], ["W", -4.71, -7.86, -11.0], ["W", -12.57, -18.83, 0.0], ["W", -10.99, -17.27, -1.57], ["W", -9.42, -15.7, -3.14], ["W", -7.85, -14.13, -4.72], ["W", -6.27, -12.56, -6.28], ["W", -4.71, -10.99, -7.86], ["W", -3.14, -9.42, -9.42], ["W", -7.85, -17.27, -1.56], ["W", -6.29, -15.7, -3.14], ["W", -4.71, -14.14, -4.71], ["W", -3.14, -12.56, -6.28], ["W", -1.57, -10.99, -7.85], ["W", -4.71, -17.27, -1.58], ["W", -3.14, -15.7, -3.14], ["W", -1.57, -14.13, -4.71], ["W", 0.0, -15.71, -3.15], ["W", -15.7, -9.42, -6.28], ["W", -14.13, -7.86, -7.85], ["W", -14.12, -10.99, -4.72], ["W", -12.55, -9.42, -6.28], ["W", -10.98, -7.85, -7.86], ["W", -14.13, -14.13, -1.58], ["W", -12.56, -12.56, -3.14], ["W", -10.98, -10.99, -4.72], ["W", -9.42, -9.42, -6.29], ["W", -7.85, -7.85, -7.85], ["W", -6.27, -6.28, -9.42], ["W", -12.56, -15.7, 0.0], ["W", -10.99, -14.14, -1.57], ["W", -9.42, -12.57, -3.14], ["W", -7.85, -10.99, -4.71], ["W", -6.28, -9.42, -6.28], ["W", -4.71, -7.85, -7.86], ["W", -3.14, -6.28, -9.43], ["W", -10.98, -17.26, 1.57], ["W", -9.42, -15.7, 0.0], ["W", -7.85, -14.14, -1.57], ["W", -6.28, -12.56, -3.14], ["W", -4.71, -11.0, -4.71], ["W", -3.14, -9.42, -6.28], ["W", -1.57, -7.85, -7.86], ["W", -6.28, -15.7, 0.0], ["W", -4.71, -14.13, -1.57], ["W", -3.15, -12.55, -3.15], ["W", -1.57, -10.99, -4.72], ["W", -3.14, -15.71, 0.01], ["W", 0.0, -12.56, -3.14], ["W", 0.0, -15.7, 0.0], ["W", -14.13, -7.85, -4.71], ["W", -12.56, -6.28, -6.29], ["W", -14.13, -10.99, -1.57], ["W", -12.56, -9.42, -3.14], ["W", -10.99, -7.85, -4.72], ["W", -9.42, -6.28, -6.28], ["W", -12.56, -12.56, 0.0], ["W", -10.99, -11.0, -1.57], ["W", -9.42, -9.42, -3.13], ["W", -7.85, -7.85, -4.72], ["W", -6.28, -6.28, -6.28], ["W", -4.71, -4.7, -7.85], ["W", -12.56, -15.7, 3.14], ["W", -10.99, -14.13, 1.57], ["W", -9.42, -12.55, 0.0], ["W", -7.85, -11.0, -1.57], ["W", -6.28, -9.42, -3.14], ["W", -4.71, -7.85, -4.71], ["W", -3.14, -6.28, -6.29], ["W", -9.42, -15.7, 3.15], ["W", -7.85, -14.14, 1.57], ["W", -6.28, -12.56, 0.0], ["W", -4.71, -10.99, -1.57], ["W", -3.13, -9.42, -3.14], ["W", -1.57, -7.85, -4.72], ["W", -6.28, -15.69, 3.14], ["W", -4.71, -14.13, 1.58], ["W", -3.13, -12.55, 0.0], ["W", -1.57, -10.99, -1.58], ["W", 0.0, -9.42, -3.14], ["W", -1.57, -14.14, 1.57], ["W", 1.57, -14.13, 1.58], ["W", -15.7, -6.28, -3.14], ["W", -14.13, -7.84, -1.57], ["W", -12.56, -6.29, -3.14], ["W", -12.55, -9.42, 0.01], ["W", -11.0, -7.85, -1.58], ["W", -9.42, -6.28, -3.13], ["W", -7.85, -4.71, -4.72], ["W", -12.55, -12.55, 3.14], ["W", -10.99, -11.0, 1.57], ["W", -7.84, -7.85, -1.58], ["W", -6.28, -6.28, -3.14], ["W", -4.71, -4.71, -4.71], ["W", -11.0, -14.13, 4.71], ["W", -9.42, -12.56, 3.15], ["W", -7.84, -10.99, 1.58], ["W", -6.29, -9.42, 0.0], ["W", -4.7, -7.85, -1.57], ["W", -3.14, -6.28, -3.15], ["W", -1.57, -4.71, -4.71], ["W", -9.42, -15.69, 6.29], ["W", -7.84, -14.13, 4.71], ["W", -6.28, -12.56, 3.14], ["W", -4.71, -10.99, 1.57], ["W", -3.14, -9.42, 0.0], ["W", -1.57, -7.84, -1.57], ["W", -4.7, -14.12, 4.72], ["W", -3.14, -12.56, 3.14], ["W", -1.57, -10.99, 1.57], ["W", 0.0, -9.43, 0.01], ["W", -1.57, -14.13, 4.72], ["W", 0.0, -12.55, 3.13], ["W", -12.54, -12.55, 6.29], ["W", -14.13, -4.71, -1.57], ["W", -14.13, -7.85, 1.57], ["W", -12.55, -6.28, 0.0], ["W", -10.99, -4.71, -1.58], ["W", -12.56, -9.42, 3.15], ["W", -11.0, -7.85, 1.58], ["W", -7.85, -4.7, -1.57], ["W", -6.28, -3.14, -3.14], ["W", -10.99, -10.98, 4.71], ["W", -9.43, -9.42, 3.13], ["W", -7.84, -7.85, 1.58], ["W", -6.29, -6.28, 0.0], ["W", -4.7, -4.71, -1.57], ["W", -3.14, -3.14, -3.14], ["W", -10.99, -14.13, 7.86], ["W", -7.85, -10.98, 4.71], ["W", -6.29, -9.42, 3.14], ["W", -4.7, -7.85, 1.58], ["W", -3.15, -6.29, 0.0], ["W", -7.85, -14.13, 7.86], ["W", -6.29, -12.56, 6.28], ["W", -4.71, -10.98, 4.71], ["W", -3.13, -9.43, 3.13], ["W", -1.57, -7.83, 1.57], ["W", 0.01, -6.29, 0.0], ["W", -3.14, -12.56, 6.28], ["W", -1.57, -10.99, 4.73], ["W", 0.0, -12.56, 6.28], ["W", 1.57, -10.99, 4.72], ["W", -14.13, -4.71, 1.56], ["W", -12.57, -6.29, 3.14], ["W", -10.99, -4.71, 1.58], ["W", -9.42, -3.15, 0.0], ["W", -12.56, -9.41, 6.28], ["W", -10.99, -7.84, 4.72], ["W", -9.42, -6.28, 3.13], ["W", -7.84, -4.71, 1.58], ["W", -6.28, -3.14, 0.0], ["W", -11.0, -10.99, 7.86], ["W", -9.42, -9.43, 6.28], ["W", -7.84, -7.85, 4.72], ["W", -6.28, -6.28, 3.14], ["W", -4.7, -4.71, 1.57], ["W", -3.15, -3.13, 0.0], ["W", -1.57, -1.58, -1.57], ["W", -9.42, -12.56, 9.42], ["W", -7.85, -10.98, 7.86], ["W", -6.29, -9.42, 6.29], ["W", -3.14, -6.28, 3.15], ["W", 0.02, -3.13, 0.0], ["W", -1.58, -7.85, 4.72], ["W", 0.01, -6.29, 3.15], ["W", -12.57, -3.14, 3.14], ["W", -12.57, -6.28, 6.29], ["W", -9.42, -3.13, 3.14], ["W", -7.85, -1.57, 1.57], ["W", -7.86, -4.71, 4.72], ["W", -6.28, -3.14, 3.14], ["W", -4.71, -1.56, 1.57], ["W", -14.13, -20.4, -1.57]]}, "notes_on_the_results": {"doubts": ["In r²SCAN, PBEsol and LDA a higher range of η moves the value by over 20%."]}, "run_times": ["relaxations with the learned potential PET-MAD, and not DFT, 4 runs (200 atoms): 19 to 30 s each on 4 vCPUs (AMD EPYC, Intel Xeon).", "PBEsol relaxation, in VASP, 4 runs (200 atoms): 775 to 2,059 s each on 32 vCPUs (AMD EPYC).", "r²SCAN single point with optical matrix elements, in VASP, 6 runs (200 atoms): 2,029 to 3,404 s each on 32 vCPUs (AMD EPYC, Intel Xeon).", "PBEsol single point with optical matrix elements, in VASP, 6 runs (200 atoms): 1,462 to 2,841 s each on 32 vCPUs (AMD EPYC, Intel Xeon).", "LDA single point with optical matrix elements, in VASP, 6 runs (200 atoms): 1,051 to 2,756 s each on 32 vCPUs (AMD EPYC, Intel Xeon)."]}